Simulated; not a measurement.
{"formula": "Li2MnHf2Se6", "space_group": "C2/m", "property": "magnetocrystalline anisotropy and orbital moments", "method": {"name": "r²SCAN with spin–orbit coupling, in the projected form, by second variation", "program": "dft", "known_error": "On insulators with first-row d³ or high-spin d⁵ ions in our tests, it missed the measured anisotropy by up to 0.35 meV per magnetic atom. On eight of those in the DFT code, second variation missed by up to 0.13 meV, which was half of that crystal's measured value, and gave the wrong sign for one with a tiny anisotropy. r²SCAN has no unique form for spins that can tilt. On 60 random magnets with small cells, in the DFT code but with older PAW data and coarser k-meshes, the spin–orbit part in its multicollinear form, which we trust less, differed from the projected form's by a median of 21%, and had the other sign for 6. In the projected form, second variation came within 10% of self-consistent runs for 56 of the 58 of those that had both."}, "notes": ["These values belong to the calculated collinear order, which may well not be the real one, and another order would have others.", "With so heavy an element, second variation can be a third off a self-consistent result.", "The anisotropy is for 0 K, and includes the dipolar energy. We haven't tested the orbital moments against measurements.", "The remaining notes are on the crystal's structure and ground state.", "r²SCAN can choose the wrong magnetic order, or give one to a crystal that really has none."], "caution": "The crystal's structure or ground state is in some doubt; see the notes after the results.", "structure": {"cell": {"a": 6.575, "b": 11.53, "c": 6.821, "beta": 108.74}, "sites": [["Li", "4g", 0, 0.1675, 0], ["Mn", "2c", 0, 0, 0.5], ["Hf", "4h", 0, 0.3339, 0.5], ["Se", "4i", 0.2569, 0, 0.2631], ["Se", "8j", 0.2488, 0.1713, 0.7392]], "relaxed_in": "r²SCAN", "starting_structure": "a calculated one from the Alexandria database"}, "values": {"anisotropy_constant_MJ_per_m3": 0.012, "anisotropy_energy_meV_per_magnetic_atom": 0.019, "easy_axis": "[0.85 −0.08 1]", "hard_axis": "[1 −0.08 −0.68]", "direction_is_clear_of_the_known_error": false, "orbital_moments_μB": {"spins along [0.85 −0.08 1]": {"Mn": 0.014}, "spins along [0.31 1 0.13]": {"Mn": 0.012}}}, "ground_state": {"method": "r²SCAN", "program": "dft", "energy_above_hull_meV_per_atom": 15, "magnetic_order": "antiferromagnetic"}, "notes_on_the_results": {"notes": ["In the calculated order, spins are opposed in all of the Mn–Mn pairs at 6.58 Å and in half at 6.64 Å. The real crystal's pattern can be another.", "Spin–orbit coupling is added to the collinear state by second variation. In r²SCAN the spin moments within atomic spheres are Mn ±4.40 μB. Without spin–orbit coupling, and on a rough k-mesh, the gap is about 1.2 eV.", "The easiest direction comes out as [0.85 −0.08 1]. Spins along [0.31 1 0.13] cost 0.0189 meV per magnetic atom more, and along [1 −0.08 −0.68], the hardest, 0.0797. The barrier between the first two is K = 0.0124 MJ/m³, to within about 0.0005 from the k-points and their smearing. K is less than semilocal functionals usually miss by in an insulator, so which direction is easier isn't settled. The order has less symmetry than the crystal, and this is for the domain whose spins are reversed by the shortest step along [1 −1 0] and kept by that along [110].", "In meV per magnetic atom, the energy along [0.31 1 0.13] less that along [0.85 −0.08 1] is made of +0.0229 from spin–orbit coupling in second variation and −0.0040 from the dipolar fields between the atoms (without a sample's shape). Half the change in each element's spin–orbit energy is Li +0.0000, Mn −0.0114, Hf −0.0079, Se +0.0421. That splits what two elements cause together equally between them, and would add up to the first part if second order were exact.", "Orbital moments are means over a site's atoms, projected on orthogonalised (Löwdin) atomic orbitals, in second variation, and positive where parallel to the atom's spin.", "The dipolar part is summed over the spin density of the run without spin–orbit coupling. It leaves out each atom's field on itself, taking an atom to be all the points that lie nearest to it. With touching spheres as the atoms, it would be −0.0032 meV per magnetic atom, in place of −0.0040.", "In its projected form, r²SCAN sees the spin density only along the direction that is being tested, so a tilt of the spins away from that direction has no exchange field.", "The finest k-mesh has 144 points, with a smearing of 0.05 eV. The directions are compared by their free energies at that smearing. The PAW data and the cutoff, of 528 eV, are the defaults of the DFT code.", "The remaining notes are on the crystal's structure and ground state.", "Without a U, the gap in r²SCAN of a compound with moments on an open d shell can be several times too narrow."]}, "run_times": {"this_property": ["r²SCAN single point (22 atoms, 18 k-points, spin-polarised): 28 s on 8 vCPUs (Intel Xeon).", "NumPy and SciPy, dipolar sum over the spin density: 13 s on 8 vCPUs (Intel Xeon).", "r²SCAN single point with force-theorem magnetic anisotropy, continued from the converged state, 2 runs (22 atoms, 18 k-points, spin-polarised): 1.7 min and 7.0 min (144-point k-mesh for the non-self-consistent bands) on 8 vCPUs (Intel Xeon).", "Together these used 75 vCPU-minutes."]}}